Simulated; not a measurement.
{"formula": "Ag2BeSnS4", "space_group": "I-4", "property": "point defect", "of": {"defect": "Ag vacancy", "site": ["Ag", "2a", 0, 0, 0]}, "method": {"name": "DD-RSH-CAM supercell at one k-point, with the atoms held where r²SCAN left them after a search in PBEsol, and corrected for its size", "program": "VASP 6.6.1, with our DFT code for the band gap and the permittivities, and pydefect 0.10.1 for the correction"}, "notes": ["Charges from +1 to −1 were calculated, in a supercell of 48 atoms whose images lie 10.4 Å apart. There, at one mean-value k-point, away from Γ, VASP relaxed nine defect structures with PBEsol, and then, with r²SCAN, the best at each charge that the defect held. A relaxation stops, often at its first step in the second functional, once it is predicted to gain under 4 meV more in the first or 8 meV in the second, and that gain is counted. One that runs out of steps may have up to 50 meV left. The size correction (after Kumagai and Oba) uses a static permittivity of 9.5 to 9.7 by axis. Of two sites it is on the one that is lowest at a charge of −1, by 0.09 eV in PBEsol. Its other charges were started only there, and on another site its levels may differ.", "VASP then ran DD-RSH-CAM on four of the defect's structures and on the perfect cell, with the atoms held. Those are the states that were stable in r²SCAN or might become so, and the hybrid hasn't tested any other charge. The valence-band top is the perfect cell's highest level, moved by r²SCAN's step from its k-point to the true top, and the gap of 2.5 eV is DD-RSH-CAM's by our DFT code. These values leave out spin–orbit coupling, which hardly changes the ground state's gap. DD-RSH-CAM's share of exact exchange falls from 100% at short range to 15% at long range, which is the inverse of the crystal's electronic permittivity, and is half way between at 0.4 Å.", "Only the nearest neighbours are listed, so longer bonds may be left out.", "The remaining notes are on the crystal's structure and ground state.", "r²SCAN puts Cu's and Ag's filled d levels too high, so such a compound's gap is typically 0.6 to 1.1 eV too narrow, and can close."], "caution": "Some of these results are doubtful; see the notes after them.", "values": {"host_band_gap_eV": 2.52, "stable_charges": [1, -1], "further_charges_may_be_stable": true, "transition_levels": [{"charges": "+1/-1", "above_valence_band_eV": 0.18, "below_conduction_band_eV": 2.34}]}, "structure": {"cell": {"a": 5.734, "c": 10.32}, "sites": [["Ag", "2a", 0, 0, 0], ["Ag", "2c", 0, 0.5, 0.25], ["Be", "2b", 0, 0, 0.5], ["Sn", "2d", 0, 0.5, 0.75], ["S", "8g", 0.2079, 0.2273, 0.6133]], "relaxed_in": "r²SCAN", "starting_structure": "a calculated one from the Alexandria database"}, "ground_state": {"method": "r²SCAN", "program": "our DFT code", "energy_above_hull_meV_per_atom": 2, "magnetic_order": "none"}, "notes_on_the_results": {"notes": ["As the Fermi level rises through the gap, the defect's charge goes from +1 to −1. (+1/−1) lies 0.18 eV above the valence-band top and 2.34 eV below the conduction-band bottom. It takes more than one electron at once, but there the charge 0 lies 0.06 eV higher by a hydrogen-like estimate, so near that a negative U isn't shown.", "Counting from the valence-band top, the study from r²SCAN's energies, in HSE06's gap of 2.1 eV, has (0/−1) shallow, about 0.12 eV from the valence-band top by a hydrogen-like model.", "At a charge of −1, its 4 nearest S (at first 2.57 Å away) move about 0.1 Å inwards. At a charge of +1, one S atom nearby moves 1.7 Å towards the site, and then has 1 S at 2.08 Å.", "These further numbers aren't settled. Another state at a charge of 0 isn't counted, since some of the charge is in a band. If it is counted, then by DD-RSH-CAM's own states, at +1, 0 and −1, (+1/0) lies 0.04 eV above the valence-band top, and (0/−1) lies 0.32 eV above the valence-band top. The energy of so spread a hole depends on the cell. At its one k-point, the perfect crystal's highest filled level lies 0.07 eV below the valence-band top, and the hole gains up to 0.27 eV by exchange with itself.", "A charge of 0 came out stable in r²SCAN, and here its energy is only an estimate, so the level that skips it may be false."], "on_the_method": {"known_error": "This sort of defect wasn't checked systematically, but donors' levels deeper than 0.1 eV were 0.4 eV from measured ones on average, and anion vacancies' 0.2 eV."}}, "run_times": {"this_property": ["Our DFT code, r²SCAN DFPT permittivity and Born charges with their ground state (8 atoms, 128 k-points, further k-points of its own for the field's response): 26 s on 16 vCPUs (AMD EPYC).", "Our DFT code, RPA@r²SCAN dielectric matrix at one q-point with its ground state (8 atoms, 4 k-points, 708 empty bands, 150 eV screening cutoff): 12 s on 16 vCPUs (AMD EPYC).", "Our DFT code, DD-RSH-CAM single point (8 atoms, 5×5×5 k-mesh): 62 s on 16 vCPUs (AMD EPYC).", "Our DFT code, DD-RSH-CAM's screened stand-in single point with band energies (8 atoms, 5×5×5 k-mesh, bands at 3 k-points): 88 s on 16 vCPUs (AMD EPYC).", "Our DFT code, r²SCAN single point (8 atoms, 4×4×4 k-mesh): 7 s on 4 vCPUs (AMD EPYC).", "Our DFT code, HSE06 single point with band energies (8 atoms, 5×5×5 k-mesh, bands at 3 k-points): 65 s on 16 vCPUs (AMD EPYC).", "Our DFT code, r²SCAN single point with band energies (8 atoms, 5×5×5 k-mesh, bands at 4 k-points): 8 s on 4 vCPUs (AMD EPYC).", "Our DFT code, r²SCAN DFPT Γ-point phonons, permittivity and Born charges with their ground state (8 atoms, 128 k-points, further k-points of its own for the field's response): 47 s on 16 vCPUs (AMD EPYC).", "pydefect, finite-size charge corrections, 10 runs: 2 to 3 s each on 4 vCPUs (AMD EPYC), summing to 23 s.", "Its runs, timed or not, include those on the perfect crystal, and the semilocal search for the defect's structures."]}}